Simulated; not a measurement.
{"title": "the first reaction of H₂O₂ near the Si–Si back bond of (*Si)₂(*SiH)SiH, on Si(100)-(2×1), with one H on each dimer atom (strained by +2%)", "sort": "an etchant's first reaction at a bond", "process": "chemical etching, by neutral molecules or atoms in a vacuum, with no ions, light or solvent", "equation": "the surface + H₂O₂(g) → H₂O (near the surface, with no covalent bond to it) + O (on its neighbour Si41 and a further Si50), with the surface's Si41–Si50 parted", "notation": "A star marks an atom that is bound to the rest of the solid, a dot a dangling bond, and (g) one molecule or atom in the gas.", "surface": "Si(100)-(2×1), with one H on each dimer atom. The slab was stretched by 2% along both directions of its plane, and its held atoms kept their heights.", "molecules": ["H₂O₂, hydrogen peroxide"], "method": {"slab": "The slab was cut from the bulk crystal, with 7 atomic layers and an H-capped back. The lowest 2 layers and their H are held. For this record DFT relaxed all but the 32 held atoms of the slab's 80 (Si₅₆H₂₄), in a periodic cell of 11.09 by 11.09 Å at 90° (1.23 nm²) that is 25 Å high. The cell's sides and the held atoms' places were set beforehand, with our DFT code, another plane-wave PAW code.", "dft": "Plane-wave PAW DFT in VASP 6.6.1, with a cutoff of 500 eV, a 2×2 mesh of k-points shifted from Γ by 0.5 and 0.5 of a step, Gaussian smearing of 0.01 eV and a dipole correction. Each gas is one molecule in a box, at the same cutoff. The PAW datasets are VASP's H_GW, O_GW_new and Si, whose projectors are applied in real space on slabs. Structures were converged on r²SCAN+rVV10's own forces, to 0.03 eV/Å unless a doubt says otherwise, by our optimiser, in which a learned potential only chooses the next point. Each energy is then a single point from a fresh start, with its total moment held at a whole number. Where a closed shell on a slab had orbitals that polarise easily, or a narrow gap, a start with opposed moments was tried too, and a triplet if that won, if the gap was narrow or, in r²SCAN+rVV10, if one atom had filled and empty levels close together. A molecule with a small gap was tried at other total moments. Other methods began from r²SCAN+rVV10's moments, and on a slab kept an open shell's total. The lowest state is given, and that search can miss a lower one. The values in HSE06-D3(BJ), rev-vdW-DF2 and RPBE are such single points on r²SCAN+rVV10's structures, and not those methods' own minima or saddles. RPBE has no dispersion term, so can put a state that dispersion binds, as it does a large adsorbed molecule, far too high. Short launches in RPBE start each run, seed its spins, and print the charges of r²SCAN+rVV10's orbitals, which they then hold still. Their energies and forces, of which VASP can warn, aren't used. HSE06's exact exchange is on VASP's coarser grid (PRECFOCK = Fast), which by an estimate puts about 1% of such cases off by 0.02 to 0.05 eV, or over 10% of a small value.", "search": "Paths were searched with the potential PET-MAD (PET-MAD-S 1.6, learned from r²SCAN without spin), with D3(BJ) added. From 5 choices of reacting atoms it relaxed 112 poses with the bonds half made, tried to climb from 16 of them to saddles, and drove the bonds from 10 other starts, and found 14 paths, repeats included. The choices were of these sorts: end on; side on. 5 of the lowest paths were then tried in DFT. The record gives one that runs downhill from the gas if there is one, and otherwise the lowest, preferring those without side reactions. Each saddle has a negative curvature in DFT, and was followed down on both sides. A lower path, or another reaction altogether, may exist. Any barrier between the gas and the path's start wasn't searched for in DFT. Beside those counts, a second search from 40 new starts, with another learned potential, offered DFT no further path. Paths that begin after some other reaction were refused.", "clusters": "A value “on a cluster” is the slab's in HSE06-D3(BJ), plus the named method's less HSE06-D3(BJ)'s on H18O2Si9, which is cut from each structure around the reacting atoms, with H on its 12 cut bonds. A gas is its own cluster. Those runs are PySCF's, all-electron and scalar-relativistic (X2C), with density fitting and no counterpoise correction. The functionals are in x2c-TZVPPall with added diffuse functions, and the VV10 and rVV10 terms are evaluated on densities that were converged without them. Whatever the cluster leaves out, such as most of a molecule's binding by dispersion, stays the hybrid's. As a test of the cut, the change from r²SCAN+rVV10 to HSE06-D3(BJ) in the barrier differs by 0.04 eV between cluster and slab, or 6% of that value. In six steps of deposition, ωB97M-V's values on a cluster lay a mean 0.07 eV (6%) from its values on the whole slab in our DFT code, mostly binding more, and 0.19 eV (25%) for one adsorption.", "zero_point_terms": "They are harmonic, from the vibrations of 11 atoms at and around the reacting bonds, with all the others held. DFT's are from central differences of 0.03 Å, which soften the turning of an X–H, so that a free H₂'s or HF's reads up to about 200i cm⁻¹. "}, "known_errors": ["Where 17 saddles from the same search were set against experiments, mostly for small molecules on silicon and metals, r²SCAN+rVV10's energy from the gas was off by 0.38 eV on average (70% of their mean size), and too low in 16. Against seven measured activation energies of eliminations from silanes, halodisilanes and germanes in the gas, r²SCAN+rVV10 with zero-point terms was off by 0.18 eV on average (8%), and missed our mark on the changes between like reactions (0.28 eV off, or about 100% of their mean size). On those molecules ωB97M-V (7%) and CCSD(T) (5%) met our marks. The highest step of one atom's removal didn't predict the measured activation energies of eight whole etches of Si and SiO₂, and missed our mark. Three of those, all by halogens or their atoms, had a stage for which no path to a stable product was found, and the other five were off by 0.8 eV on average (about 80%). These checks, and any counts of repeated searches, are from calculations in our DFT code, another code. The quickest 26 of 28 steps that were searched afresh in both codes had the same sort of outcome, though in one a search found only a part of the path. Their r²SCAN+rVV10 barriers and other energies differed by a mean 0.018 eV (under 2%), and by at most 0.05 eV but for two reaction energies (0.13 and 0.28 eV), whose searches probably found different products. The other 2 weren't compared.", "In a random 44 steps with a whole barrier, a harder search from another seed moved that by a mean 0.04 eV (3%), and lowered no highest saddle by over 0.05 eV, but in two it found only a barrier 0.3 or 0.5 eV (5 or 48%) higher. Of eight with a partial or stray path, it lowered one by 1.05 eV (75% of those barriers' mean). Of 11 with no barrier, it gave a saddle in one. ", "Energies are electronic ones, extrapolated to no smearing, with no zero-point, thermal or entropy terms and no spin–orbit coupling. They hold for this slab and coverage, and the slab's size wasn't varied for this case.", "Only this bond was searched, so the etchant may react more easily at another. "], "doubts": ["This is the flat monohydride, whereas a wafer that was last cleaned in HF is rougher and richer in H.", "Some of these results are doubtful; see the notes after them."], "reacting_bonds": {"mechanism_searched": "A search for the cleavage of just this bond found no path from the whole etchant and surface. So this one asked only for one O–O bond's parting beside it, and the equation tells what followed.", "how_the_search_began": "end on", "bonds_to_break": ["O81–O82"], "pairs_that_the_search_drew_together": ["Si41–O81"]}, "outcome": "One saddle was found on the path.", "values": [{"quantity": "barrier", "definition": "The energy of the saddle less that of the path's start.", "eV": {"r²SCAN+rVV10": 0.67, "HSE06-D3(BJ)": 1.1, "rev-vdW-DF2": 0.51, "RPBE": 0.79, "ωB97M-V on a cluster": 1.33}, "agreement": "The slab's 3 methods with dispersion span 0.59 eV, or 88% of r²SCAN+rVV10's value.", "zero_point_term_to_add_eV": {"r²SCAN+rVV10": -0.05}}, {"quantity": "saddle's energy from the gas", "definition": "The energy of the saddle less that of the reactants apart. It's negative where the saddle lies below the gas's level.", "eV": {"r²SCAN+rVV10": 0.36, "HSE06-D3(BJ)": 0.83, "rev-vdW-DF2": 0.22, "RPBE": 0.89, "ωB97M-V on a cluster": 1.06}, "agreement": "The slab's 3 methods with dispersion agree on the sign, and span 0.61 eV, or 169% of r²SCAN+rVV10's value. RPBE, without dispersion, has the same sign as r²SCAN+rVV10.", "zero_point_term_to_add_eV": {"r²SCAN+rVV10": -0.03}}, {"quantity": "reverse barrier", "definition": "The energy of the saddle less that of the path's end.", "eV": {"r²SCAN+rVV10": 5.5, "HSE06-D3(BJ)": 5.8, "rev-vdW-DF2": 5.03, "RPBE": 5.04, "ωB97M-V on a cluster": 6.3}, "agreement": "The slab's 3 methods with dispersion span 0.77 eV, or 14% of r²SCAN+rVV10's value.", "zero_point_term_to_add_eV": {"r²SCAN+rVV10": -0.08}}, {"quantity": "largest rise", "definition": "Each method's own largest rise from one state to a later one, between the reactants and the products, among the states that it calculated. In r²SCAN+rVV10 it's from the path's start to the saddle.", "eV": {"r²SCAN+rVV10": 0.67, "HSE06-D3(BJ)": 1.1, "rev-vdW-DF2": 0.51, "RPBE": 0.89, "ωB97M-V on a cluster": 1.33}, "agreement": "The slab's 3 methods with dispersion span 0.59 eV, or 88% of r²SCAN+rVV10's value.", "zero_point_term_to_add_eV": {"r²SCAN+rVV10": -0.05}}, {"quantity": "adsorption energy", "definition": "The energy of the path's start less that of the reactants apart. It's negative where the gas binds, before it reacts. Only places near the reacting sites were searched.", "eV": {"r²SCAN+rVV10": -0.31, "HSE06-D3(BJ)": -0.27, "rev-vdW-DF2": -0.3, "RPBE": 0.11, "ωB97M-V on a cluster": -0.27}, "agreement": "The slab's 3 methods with dispersion agree on the sign, and span 0.04 eV, or 13% of r²SCAN+rVV10's value. RPBE, without dispersion, has the opposite sign to r²SCAN+rVV10.", "zero_point_term_to_add_eV": {"r²SCAN+rVV10": 0.03}}, {"quantity": "reaction energy", "definition": "The energy of the path's end less that of the reactants apart. It's negative where the step releases energy. The product is the minimum in which this path ends, and may not be the lowest.", "eV": {"r²SCAN+rVV10": -5.14, "HSE06-D3(BJ)": -4.97, "rev-vdW-DF2": -4.82, "RPBE": -4.15, "ωB97M-V on a cluster": -5.24}, "agreement": "The slab's 3 methods with dispersion agree on the sign, and span 0.32 eV, or 6% of r²SCAN+rVV10's value. RPBE, without dispersion, has the same sign as r²SCAN+rVV10.", "zero_point_term_to_add_eV": {"r²SCAN+rVV10": 0.05}}], "rate_constants": {"about": "log₁₀ of rates in s⁻¹ over one saddle at one site, by harmonic transition-state theory. Each takes its method's energies, and r²SCAN+rVV10's quantum vibrations of the atoms that the zero-point terms cover, with those under 50 cm⁻¹ raised to that. The spread is that of the methods with dispersion. It isn't the whole error, since tunnelling, other paths, anharmonic motion and the other atoms' entropy are left out. None is given where a barrier is too low for the theory, or from a molecule that the method binds by under 3kT. They haven't been checked against measurements, and aren't rates of growth or etching.", "tables": [{"of": "From the gas over the saddle. It's for a free site and an ideal gas at 1 Torr, and holds while adsorbed molecules mostly desorb again. None is given where they would mostly fill the site.", "rates": [{"celsius": 25, "log10_per_second": {"r²SCAN+rVV10": -3.9, "HSE06-D3(BJ)": -11.9, "rev-vdW-DF2": -1.5, "RPBE": -12.9, "ωB97M-V on a cluster": -15.8}, "spread_in_decades": 14.3}, {"celsius": 250, "log10_per_second": {"r²SCAN+rVV10": -1.3, "HSE06-D3(BJ)": -5.8, "rev-vdW-DF2": 0.1, "RPBE": -6.4, "ωB97M-V on a cluster": -8.0}, "spread_in_decades": 8.1}, {"celsius": 600, "log10_per_second": {"r²SCAN+rVV10": 0.4, "HSE06-D3(BJ)": -2.3, "rev-vdW-DF2": 1.2, "RPBE": -2.7, "ωB97M-V on a cluster": -3.7}, "spread_in_decades": 4.9}]}, {"of": "From the path's start over the saddle. The molecule can desorb instead, so this doesn't rank gases by how readily they react.", "rates": [{"celsius": 25, "log10_per_second": {"r²SCAN+rVV10": 1.1, "HSE06-D3(BJ)": -6.2, "rev-vdW-DF2": 3.7, "RPBE": null, "ωB97M-V on a cluster": -10.1}, "spread_in_decades": 13.8}, {"celsius": 250, "log10_per_second": {"r²SCAN+rVV10": 5.6, "HSE06-D3(BJ)": 1.4, "rev-vdW-DF2": 7.1, "RPBE": null, "ωB97M-V on a cluster": -0.8}, "spread_in_decades": 7.9}, {"celsius": 600, "log10_per_second": {"r²SCAN+rVV10": 8.0, "HSE06-D3(BJ)": 5.5, "rev-vdW-DF2": 8.9, "RPBE": null, "ωB97M-V on a cluster": 4.2}, "spread_in_decades": 4.7}]}, {"of": "Backwards from the path's end over the saddle.", "rates": [{"celsius": 25, "log10_per_second": {"r²SCAN+rVV10": -79.5, "HSE06-D3(BJ)": -84.6, "rev-vdW-DF2": -71.6, "RPBE": -71.8, "ωB97M-V on a cluster": -93.0}, "spread_in_decades": 21.4}, {"celsius": 250, "log10_per_second": {"r²SCAN+rVV10": -40.0, "HSE06-D3(BJ)": -42.9, "rev-vdW-DF2": -35.5, "RPBE": -35.6, "ωB97M-V on a cluster": -47.7}, "spread_in_decades": 12.2}, {"celsius": 600, "log10_per_second": {"r²SCAN+rVV10": -18.9, "HSE06-D3(BJ)": -20.7, "rev-vdW-DF2": -16.2, "RPBE": -16.3, "ωB97M-V on a cluster": -23.5}, "spread_in_decades": 7.3}]}]}, "states": {"about": "All of these are r²SCAN+rVV10's, unless a key names another method. An atom's number is its place in the cell, and a bonded neighbour is any atom within about 1.3 times the sum of the covalent radii, which at a saddle can be a mere contact. Energies count from the surface before the step, with any arriving gas far away. An imaginary wavenumber is from DFT's curvature along a direction that the optimiser's model gave, so its size is roughly a lower limit. Stiff vibrations are the harmonic ones above 1300 cm⁻¹, of the atoms around the reacting bonds alone. A slab's gap and edges are those of the whole thin slab at its k-points, surface states and underside included, so they aren't the material's own. Those points omit Γ, so they can overstate even the slab's gap, and serve only to compare states. Where a molecule has no bound empty level, its LUMO is a state of its box. The dipole is the whole cell's, and is positive where its positive end is on top. Bader's charges are left out where their basins were doubtful, and on a slab with covalent bonds between like atoms, where their signs can mislead. Hirshfeld's are on another scale, and are usually several times smaller. ", "in_order": [{"state": "the surface before the step", "is": "a minimum", "stiff_vibrations_per_cm": [2153, 2156], "bonded_neighbours_Å": {"Si41": "Si37 2.36, Si50 2.38, Si49 2.38, Si34 2.41"}, "hirshfeld_charges_e": {"Si41": 0.0}, "gap_eV": {"r²SCAN+rVV10": 1.65, "HSE06-D3(BJ)": 2.08}, "band_edges_from_the_vacuum_eV": {"r²SCAN+rVV10": {"highest_filled": -5.44, "lowest_empty": -3.79}, "HSE06-D3(BJ)": {"highest_filled": -5.67, "lowest_empty": -3.59}}, "dipole_e_Å": 0.04}, {"state": "the arriving gas", "is": "a molecule of H₂O₂", "lengths_Å": {"O81–O82": 1.45}, "stiff_vibrations_per_cm": [1326, 1430, 3721, 3733], "bonded_neighbours_Å": {"O81": "H83 0.97, O82 1.45", "O82": "H84 0.97, O81 1.45"}, "hirshfeld_charges_e": {"O81": -0.16, "O82": -0.16}, "homo_lumo_gap_eV": {"r²SCAN+rVV10": 5.91, "HSE06-D3(BJ)": 7.35}}, {"state": "the path's start", "is": "a minimum", "energy_eV": -0.31, "lengths_Å": {"O81–O82": 1.45, "Si41–O81": 3.29}, "stiff_vibrations_per_cm": [1351, 1417, 2101, 2107, 3616, 3663], "bonded_neighbours_Å": {"Si41": "Si37 2.37, Si49 2.37, Si50 2.38, Si34 2.41", "O81": "H83 0.97, O82 1.45", "O82": "H84 0.97, O81 1.45"}, "hirshfeld_charges_e": {"Si41": 0.0, "O81": -0.12, "O82": -0.14}, "gap_eV": {"r²SCAN+rVV10": 1.64, "HSE06-D3(BJ)": 2.08}, "dipole_e_Å": 0.0}, {"state": "the saddle", "is": "a saddle", "energy_eV": 0.36, "lengths_Å": {"O81–O82": 1.74, "Si41–O81": 1.99}, "imaginary_wavenumber_per_cm": 362, "stiff_vibrations_per_cm": [2098, 2103, 3672, 3684], "bonded_neighbours_Å": {"Si41": "O81 1.99, Si49 2.38, Si34 2.42, Si37 2.46, Si50 2.48", "O81": "H83 0.97, Si41 1.99", "O82": "H84 0.97"}, "hirshfeld_charges_e": {"Si41": 0.05, "O81": -0.11, "O82": -0.19}, "gap_eV": {"r²SCAN+rVV10": 1.08, "HSE06-D3(BJ)": 1.69}, "dipole_e_Å": 0.09}, {"state": "the path's end", "is": "a minimum", "energy_eV": -5.14, "lengths_Å": {"O81–O82": 2.8, "Si41–O81": 1.67}, "stiff_vibrations_per_cm": [1624, 2139, 2167, 3635, 3831], "bonded_neighbours_Å": {"Si41": "O81 1.67, Si49 2.35, Si37 2.38, Si34 2.39", "O81": "Si50 1.66, Si41 1.67", "O82": "H84 0.96, H83 0.97"}, "hirshfeld_charges_e": {"Si41": 0.16, "O81": -0.28, "O82": -0.28}, "gap_eV": {"r²SCAN+rVV10": 1.78, "HSE06-D3(BJ)": 2.2}, "dipole_e_Å": 0.07, "other_bonds_since_the_reactants": "Si50–O81 and O82–H83 formed, and Si41–Si50 and O81–H83 parted"}]}, "structures": {"about": "Positions in Å of the reacting groups and the atoms that hold them, with the vacuum along +z. The minima and saddles are r²SCAN+rVV10's. The slab is periodic in its plane, so two bonded atoms may be printed a cell apart.", "the path's start": "Si34 2.77 8.32 12.44; Si37 5.54 5.55 12.15; Si41 4.24 6.84 13.64; Si49 3.31 5.00 14.81; Si50 6.08 7.78 14.81; O81 2.73 8.30 16.18; O82 2.26 7.68 17.41; H83 3.64 8.53 16.42; H84 2.32 6.74 17.16", "the saddle": "Si34 2.76 8.30 12.44; Si37 5.53 5.60 12.22; Si41 4.17 6.90 13.82; Si49 3.30 4.93 14.83; Si50 6.25 7.79 14.83; O81 3.70 8.04 15.38; O82 2.17 8.30 16.16; H83 4.16 7.79 16.20; H84 1.90 7.37 16.14", "the path's end": "Si34 2.73 8.31 12.42; Si37 5.55 5.58 12.20; Si41 4.07 6.75 13.64; Si49 3.20 4.90 14.80; Si50 6.46 7.94 15.12; O81 4.87 7.54 14.88; O82 2.57 8.37 16.25; H83 3.47 8.10 16.01; H84 2.23 7.66 16.80"}, "notes_on_the_results": {"doubts": ["By the path's end, Si41–Si50 and O81–H83 parted too. The search didn't ask for that, and the energies include it."]}, "run_times": ["search for the step's paths with the learned potential PET-MAD and D3(BJ), 2 runs (84 atoms): 1,037 to 5,592 s each on 16 vCPUs (AMD EPYC).", "starts for a second search with the learned potential PET-MAD and D3(BJ), 2 runs (84 atoms): 272 to 279 s each on 8 vCPUs (AMD EPYC).", "searches for saddles and their ends with a learned potential, and not DFT, 2 runs (84 atoms): 172 to 313 s each on one shared H100.", "search for the lowest product with the learned potential PET-MAD and D3(BJ) (84 atoms): 422 s on 16 vCPUs (AMD EPYC).", "single points of a molecule or a capped cluster in HSE06-D3(BJ), ωB97M-V, r²SCAN+rVV10, in a triple-zeta basis, in PySCF, 2 runs (4 to 25 atoms): 19 to 252 s each on 8 vCPUs (AMD EPYC, Intel Xeon).", "single points of a molecule or a capped cluster in HSE06-D3(BJ), ωB97M-V, r²SCAN+rVV10, in a triple-zeta basis, in PySCF, 3 runs (29 atoms): 327 to 376 s each on 16 vCPUs (AMD EPYC, Intel Xeon).", "search for open lines to the bond with the learned potential PET-MAD and D3(BJ) (84 atoms): 804 s on 16 vCPUs (AMD EPYC).", "search for an intact product with the learned potential PET-MAD and D3(BJ) (84 atoms): 386 s on 16 vCPUs (AMD EPYC)."]}